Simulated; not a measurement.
{"formula": "La3MnAl3Ge2", "space_group": "P-62m", "property": "orbital make-up of the electronic states", "method": {"name": "r²SCAN, with Löwdin's projections of the states", "program": "our DFT code", "known_error": "In our tests on 61 crystals, our DFT code and VASP agreed within 0.05 eV on a centre and 1 point on a share nine times in ten, but another choice of orbitals often changes a share by 10 to 60% of itself, and typically moves a centre by 0.1 eV, or by 0.3 for an early metal's d and 0.7 for a metal's p."}, "notes": ["Our DFT code projects the states on free atoms' orbitals, made orthogonal by Löwdin's method, and our own script averages over energy, so counts and shares are approximate.", "A shell's centre is the mean energy of the middle 80% of its filled states, over all its element's atoms, and its marks are the means around their 10% and 90% points. Its count includes its share of the bonds, so a formally empty shell has one too.", "Energies are from the Fermi level, and states are counted down to −12 eV, or −17 for La 5d, Al 3p, Ge 4s and Ge 4p. A shell may have gaps between its marks, so its centre is a mean and needn't be a level. Weight in a distant band can pull a mark far out, and the centre too.", "Densities of states are of both spins, and are converged to about 5%, except beside narrow peaks and in dips. Those at the Fermi level are averaged over about 0.1 eV, so beside a steep edge they take in its tail.", "The rest of the states lies in shells that aren't named, such as most elements' outer s, or in no orbital, as between the atoms. Most metals' empty p shells aren't projected on, so their neighbours' counts and shares take in part of that weight.", "The d shell of La is wide enough to take in part of the neighbours' states, so its weight in the filled states and at the Fermi level can be too high.", "The f shell of La is empty in the free atom, so its count is mixed in from other states, and its weight in the filled states and at the Fermi level depends much on the projection.", "The remaining notes are on the crystal's structure and ground state.", "r²SCAN can give a metal moments that are too large, or that the real one lacks, and can choose the wrong order."], "structure": {"cell": {"a": 7.303, "c": 4.442}, "sites": [["La", "3f", 0.4092, 0, 0], ["Mn", "1a", 0, 0, 0], ["Al", "3g", 0.7731, 0, 0.5], ["Ge", "2d", "1/3", "2/3", 0.5]], "relaxed_in": "r²SCAN", "starting_structure": "a calculated one from the Alexandria database"}, "values": {"filled_shells": {"La 5d": {"electrons_per_atom": 2.3, "centre_eV": -2.27, "lower_mark_eV": -6.7, "upper_mark_eV": -0.4}, "La 4f": {"electrons_per_atom": 0.2, "centre_eV": -1.63, "lower_mark_eV": -4.4, "upper_mark_eV": -0.4}, "Mn 3d": {"electrons_per_atom": 5.6, "centre_eV": -3.0, "lower_mark_eV": -3.9, "upper_mark_eV": -1.0}, "Al 3p": {"electrons_per_atom": 2.1, "centre_eV": -2.71, "lower_mark_eV": -7.0, "upper_mark_eV": -0.8}, "Ge 4s": {"electrons_per_atom": 1.3, "centre_eV": -8.33, "lower_mark_eV": -9.0, "upper_mark_eV": -5.2}, "Ge 4p": {"electrons_per_atom": 2.9, "centre_eV": -2.21, "lower_mark_eV": -4.9, "upper_mark_eV": -0.9}}, "states_at_the_fermi_level_per_eV_per_atom": 0.43, "mean_states_per_eV_per_atom_in_ranges_from_the_fermi_level": {"−1.5 to 0 eV": 0.6, "−0.3 to 0 eV": 0.4, "0 to 0.3 eV": 0.33, "0 to 1.5 eV": 0.62}, "shares_at_the_fermi_level_percent": {"La 5d": 44, "Mn 3d": 19, "Al 3p": 14, "Ge 4p": 9, "La 4f": 5, "Ge 4s": 1, "the rest": 9}, "states_at_the_fermi_level_per_eV_per_atom_of_its_element": {"La 5d": 0.57, "La 4f": 0.059, "Mn 3d": 0.73, "Al 3p": 0.18, "Ge 4s": 0.015, "Ge 4p": 0.17}}, "ground_state": {"method": "r²SCAN", "program": "our DFT code", "energy_above_hull_meV_per_atom": 35, "magnetic_order": "antiferromagnetic"}, "notes_on_the_results": {"notes": ["Within 1.5 eV of the Fermi level the density of states, per eV and atom and averaged over about 0.1 eV, is highest (1.11) at +0.95 eV. Within 1.5 eV of the Fermi level it is lowest (0.15) at +0.40 eV."]}, "run_times": {"this_property": ["Our DFT code, r²SCAN single point with density of states (18 atoms, 144 k-points, 968-point k-mesh for the density of states, spin-polarised): 68 s on 16 vCPUs (AMD EPYC)."]}}